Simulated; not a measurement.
{"formula": "Ga2S3", "space_group": "Cc", "property": "the electronic and static permittivities, Born charges and optical vibrations at Γ", "method": {"name": "the dielectric response, starting from the crystal as relaxed in PBE+D3", "program": "our DFT code", "run_in": "PBE+D3", "as_run": ["Our DFT code calculated the response to a field and the vibrations at Γ by perturbation theory in PBE+D3, for the relaxed crystal."], "by_quantity": ["birefringence: PBE+D3, of the electrons alone, at long wavelengths; in size", "refractive index: PBE+D3, of the electrons alone, at long wavelengths"], "in_general": "Perturbation theory gives the electronic permittivity and, except in most magnets, the Born charges. Where it can't take the ground state's functional, another stands in. Harmonic vibrations give the ions' part. Against measurements, r²SCAN's electronic permittivity was typically 5% off (HSE06's 2%), at worst 31% high or 66% low, and the top frequency 3%. Across 120 crystals, r²SCAN's static permittivity was typically 4% off below 20, and 21% above. Our DFT code gives the electrons' response and force constants. A repeat uses VASP. Our own scripts take slopes where runs give only forces or Berry phases, impose symmetry and sum rules, find the modes, and apply Gonze and Lee's formulas."}, "notes": ["Our DFT code calculated the response to a field and the vibrations at Γ by perturbation theory in PBE+D3, for the relaxed crystal."], "structure": {"cell": {"a": 11.095, "b": 6.392, "c": 7.03, "beta": 121.01}, "sites": [["Ga", "4a", 0, 0.0682, 0], ["Ga", "4a", 0.1587, 0.4027, 0.4918], ["S", "4a", 0.0231, 0.4186, 0.1069], ["S", "4a", 0.2078, 0.0837, 0.6345], ["S", "4a", 0.3617, 0.4011, 0.1138]], "relaxed_in": "PBE+D3", "starting_structure": "a measured one from the Crystallography Open Database"}, "values": {"electronic_permittivity": 6.21, "static_permittivity": 10.4, "refractive_index": 2.492, "birefringence": 0.057, "lowest_optical_vibration_at_Γ_in_cm⁻¹": 69, "highest_vibration_at_Γ_without_the_longitudinal_shift_in_cm⁻¹": 391, "highest_vibration_at_Γ_with_the_longitudinal_shift_in_cm⁻¹": 417}, "notes_on_the_results": {"notes": ["Electronic permittivity ε∞, with the ions held: 6.20 along b, and from 6.07 to 6.36 in the plane of a and c, with a mean of 6.21. Well below the gap and above the vibrations, the mean gives a refractive index of 2.492, and the birefringence is 0.057.", "Born charges in e, as means over directions: Ga1 +2.65 (principal values +2.44, +2.52 and +3.00), Ga2 +2.63 (principal values +2.32, +2.57 and +3.00), S1 −1.86 (principal values −2.45, −2.27 and −0.85), S2 −1.61 (principal values −2.47, −1.33 and −1.02), S3 −1.82 (principal values −2.35, −2.28 and −0.83).", "Static permittivity, with the ions free and the cell held: 9.23 along b, and from 8.54 to 13.3 in the plane of a and c, with a mean of 10.4. Of the 4.16 that the ions add to the mean, 1.02 comes from the vibration at 83 cm⁻¹ (kinetic energy 69% S and 31% Ga), 0.65 from that at 297 cm⁻¹ (71% S and 29% Ga) and 0.35 from that at 312 cm⁻¹ (80% S and 20% Ga). The lowest vibration that adds 0.1 or more is at 69 cm⁻¹ (57% Ga and 43% S), and adds 0.25. The polar vibrations' mean frequency, weighted by what each adds and taken over inverse squares, is 126 cm⁻¹.", "Optical vibrations at Γ, without the longitudinal shift, run from 69 to 391 cm⁻¹, and number 27. The lowest one's kinetic energy is 57% Ga and 43% S, and the highest one's 77% S and 23% Ga. With the field that a long polar wave brings, the highest frequency in any direction is 417 cm⁻¹, and that vibration's kinetic energy is 71% S and 29% Ga."]}, "run_times": {"this_calculation": ["Our DFT code, PBE+D3 DFPT Γ-point phonons, permittivity and Born charges with their ground state (10 atoms, 72 k-points, 192-point k-mesh for the field's response in a reduced basis): 2.2 min on 16 vCPUs (AMD EPYC)."]}}